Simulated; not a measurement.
{"series": "A free film of monoclinic (P2₁/c) ZrO2 with (-101) faces, 8 layers of cations thick, at its crystal's own lattice, with n × (HF taken up) on each face of the cell", "what_changes": "the number n", "about": "These values are gathered from the members' own records, and the series may have further members that aren't given here. A pair of members is compared in the methods that have both. The methods disagree on it if two put it in opposite orders, each by more than any stated margin, and it's otherwise too close to tell if one is within that margin. Signs are counted likewise. A percentage is null where the mean size is within the margin. Agreement between methods doesn't show that they're right.", "quantities": [{"quantity": "the mean surface energy of its two faces, against free HF at 0 K, in J/m²", "methods_and_checks": ["Single points, in VASP unless another code is named, on r²SCAN+rVV10 structures that the learned potential PET-MAD searched, at 0 K with static nuclei. One-shot HSE06 is HSE06's energy and levels on r²SCAN+rVV10's orbitals, without self-consistency. It hasn't been checked against measurements. A search with twice the effort, from another seed, found a lower form, by over 0.02 J/m², in 3 of 34 films with an ending or moved ions that keep their phase. The largest gain was 0.09 J/m², or 8% of their mean surface energy. The records give the forms so found, but a film with no such start may have missed as much."], "members": [{"member": "n = 1", "r²SCAN+rVV10": 0.566, "r²SCAN": 0.361, "PBEsol": 0.347, "LDA": 0.468, "one-shot HSE06": 0.28}, {"member": "n = 3", "r²SCAN+rVV10": -0.957, "r²SCAN": -1.056, "PBEsol": -0.978, "LDA": -1.19, "one-shot HSE06": -0.949}], "agreement": {"margin": 0.02, "all methods": {"on_each_member's_sign": {"agree": 2, "disagree": 0}, "on_each_pair's_order": {"agree": 1, "disagree": 0}}, "r²SCAN against r²SCAN+rVV10": {"on_each_member's_sign": {"agree": 2, "disagree": 0}, "on_each_pair's_order": {"agree": 1, "disagree": 0}, "mean_difference": -0.152, "mean_absolute_difference_as_percent_of_the_mean_size": 20.0, "mean_absolute_difference_in_changes_between_members_as_percent_of_their_mean_size": 7.0}, "PBEsol against r²SCAN+rVV10": {"on_each_member's_sign": {"agree": 2, "disagree": 0}, "on_each_pair's_order": {"agree": 1, "disagree": 0}, "mean_difference": -0.12, "mean_absolute_difference_as_percent_of_the_mean_size": 15.8, "mean_absolute_difference_in_changes_between_members_as_percent_of_their_mean_size": 13.0}, "LDA against r²SCAN+rVV10": {"on_each_member's_sign": {"agree": 2, "disagree": 0}, "on_each_pair's_order": {"agree": 1, "disagree": 0}, "mean_difference": -0.165, "mean_absolute_difference_as_percent_of_the_mean_size": 21.7, "mean_absolute_difference_in_changes_between_members_as_percent_of_their_mean_size": 8.9}, "one-shot HSE06 against r²SCAN+rVV10": {"on_each_member's_sign": {"agree": 2, "disagree": 0}, "on_each_pair's_order": {"agree": 1, "disagree": 0}, "mean_difference": -0.139, "mean_absolute_difference_as_percent_of_the_mean_size": 19.3, "mean_absolute_difference_in_changes_between_members_as_percent_of_their_mean_size": 19.3}}}, {"quantity": "the film's energy over the compound's usual crystal, against free HF at 0 K, in meV per cation", "methods_and_checks": ["Single points, in VASP unless another code is named, on r²SCAN+rVV10 structures that the learned potential PET-MAD searched, at 0 K with static nuclei. One-shot HSE06 is HSE06's energy and levels on r²SCAN+rVV10's orbitals, without self-consistency. It hasn't been checked against measurements. A search with twice the effort, from another seed, found a lower form, by over 0.02 J/m², in 3 of 34 films with an ending or moved ions that keep their phase. The largest gain was 0.09 J/m², or 8% of their mean surface energy. The records give the forms so found, but a film with no such start may have missed as much."], "members": [{"member": "n = 1", "r²SCAN+rVV10": 156.1, "r²SCAN": 99.7, "PBEsol": 95.7, "LDA": 129.2, "one-shot HSE06": 77.3}, {"member": "n = 3", "r²SCAN+rVV10": -264.0, "r²SCAN": -291.4, "PBEsol": -269.9, "LDA": -328.5, "one-shot HSE06": -262.0}], "agreement": {"margin": 3.0, "all methods": {"on_each_member's_sign": {"agree": 2, "disagree": 0}, "on_each_pair's_order": {"agree": 1, "disagree": 0}}, "r²SCAN against r²SCAN+rVV10": {"on_each_member's_sign": {"agree": 2, "disagree": 0}, "on_each_pair's_order": {"agree": 1, "disagree": 0}, "mean_difference": -41.9, "mean_absolute_difference_as_percent_of_the_mean_size": 19.9, "mean_absolute_difference_in_changes_between_members_as_percent_of_their_mean_size": 6.9}, "PBEsol against r²SCAN+rVV10": {"on_each_member's_sign": {"agree": 2, "disagree": 0}, "on_each_pair's_order": {"agree": 1, "disagree": 0}, "mean_difference": -33.1, "mean_absolute_difference_as_percent_of_the_mean_size": 15.8, "mean_absolute_difference_in_changes_between_members_as_percent_of_their_mean_size": 13.0}, "LDA against r²SCAN+rVV10": {"on_each_member's_sign": {"agree": 2, "disagree": 0}, "on_each_pair's_order": {"agree": 1, "disagree": 0}, "mean_difference": -45.7, "mean_absolute_difference_as_percent_of_the_mean_size": 21.8, "mean_absolute_difference_in_changes_between_members_as_percent_of_their_mean_size": 9.0}, "one-shot HSE06 against r²SCAN+rVV10": {"on_each_member's_sign": {"agree": 2, "disagree": 0}, "on_each_pair's_order": {"agree": 1, "disagree": 0}, "mean_difference": -38.4, "mean_absolute_difference_as_percent_of_the_mean_size": 19.2, "mean_absolute_difference_in_changes_between_members_as_percent_of_their_mean_size": 19.2}}}, {"quantity": "the film's gap, in eV", "methods_and_checks": ["Single points, in VASP unless another code is named, on r²SCAN+rVV10 structures that the learned potential PET-MAD searched, at 0 K with static nuclei. One-shot HSE06 is HSE06's energy and levels on r²SCAN+rVV10's orbitals, without self-consistency. The crystals' ionisation energies in HSE06, one-shot or self-consistent, against 9 from photoemission on oxides and GaN: 7% off on average (our mark is 10%), and 3 are too large in size; the changes between them are 71% off (mark 50%), and 24 of 27 go the right way. This missed our marks. A search with twice the effort, from another seed, found a lower form, by over 0.02 J/m², in 3 of 34 films with an ending or moved ions that keep their phase. The largest gain was 0.09 J/m², or 8% of their mean surface energy. The records give the forms so found, but a film with no such start may have missed as much. With hydrogen on the faces, the levels depend on which of several nearly tied arrangements is lowest. In 33 of our first 94 watered films with several forms, those within 0.1 eV of each other differed by over 0.5 eV in the vacuum's step, and by up to 1.9 eV, or 30% of an ionisation energy. One-shot gaps are wider than self-consistent ones by 10% in TiO2, 32% in CeO2, and within 5% of them in our other compounds that had both."], "members": [{"member": "n = 1", "r²SCAN+rVV10": 4.28, "one-shot HSE06": 5.45}, {"member": "n = 3", "r²SCAN+rVV10": 4.33, "one-shot HSE06": 5.51}], "agreement": {"margin": 0.05, "one-shot HSE06 against r²SCAN+rVV10": {"on_each_member's_sign": {"agree": 2, "disagree": 0}, "on_each_pair's_order": {"agree": 0, "disagree": 0, "too_close_to_tell": 1}, "mean_difference": 1.17, "mean_absolute_difference_as_percent_of_the_mean_size": 27.3, "mean_absolute_difference_in_changes_between_members_as_percent_of_their_mean_size": null}}}, {"quantity": "the crystal's ionisation energy through the film's faces, as their mean, in eV", "methods_and_checks": ["Single points, in VASP unless another code is named, on r²SCAN+rVV10 structures that the learned potential PET-MAD searched, at 0 K with static nuclei. One-shot HSE06 is HSE06's energy and levels on r²SCAN+rVV10's orbitals, without self-consistency. The crystals' ionisation energies in HSE06, one-shot or self-consistent, against 9 from photoemission on oxides and GaN: 7% off on average (our mark is 10%), and 3 are too large in size; the changes between them are 71% off (mark 50%), and 24 of 27 go the right way. This missed our marks. A search with twice the effort, from another seed, found a lower form, by over 0.02 J/m², in 3 of 34 films with an ending or moved ions that keep their phase. The largest gain was 0.09 J/m², or 8% of their mean surface energy. The records give the forms so found, but a film with no such start may have missed as much. With hydrogen on the faces, the levels depend on which of several nearly tied arrangements is lowest. In 33 of our first 94 watered films with several forms, those within 0.1 eV of each other differed by over 0.5 eV in the vacuum's step, and by up to 1.9 eV, or 30% of an ionisation energy. One-shot gaps are wider than self-consistent ones by 10% in TiO2, 32% in CeO2, and within 5% of them in our other compounds that had both."], "members": [{"member": "n = 1", "r²SCAN+rVV10": 7.62, "one-shot HSE06": 8.35}, {"member": "n = 3", "r²SCAN+rVV10": 7.97, "one-shot HSE06": 8.71}], "agreement": {"margin": 0.05, "one-shot HSE06 against r²SCAN+rVV10": {"on_each_member's_sign": {"agree": 2, "disagree": 0}, "on_each_pair's_order": {"agree": 1, "disagree": 0}, "mean_difference": 0.735, "mean_absolute_difference_as_percent_of_the_mean_size": 9.4, "mean_absolute_difference_in_changes_between_members_as_percent_of_their_mean_size": 2.9}}}, {"quantity": "the energy of the change from the bare film, against free HF at 0 K, in eV for each (HF taken up)", "methods_and_checks": ["Single points, in VASP unless another code is named, on r²SCAN+rVV10 structures that the learned potential PET-MAD searched, at 0 K with static nuclei. One-shot HSE06 is HSE06's energy and levels on r²SCAN+rVV10's orbitals, without self-consistency. It hasn't been checked against measurements. A search with twice the effort, from another seed, found a lower form, by over 0.02 J/m², in 3 of 34 films with an ending or moved ions that keep their phase. The largest gain was 0.09 J/m², or 8% of their mean surface energy. The records give the forms so found, but a film with no such start may have missed as much."], "members": [{"member": "n = 1", "r²SCAN+rVV10": -2.404, "r²SCAN": -2.438, "PBEsol": -2.197, "LDA": -2.316, "one-shot HSE06": -2.401}, {"member": "n = 3", "r²SCAN+rVV10": -1.922, "r²SCAN": -1.856, "PBEsol": -1.707, "LDA": -1.992, "one-shot HSE06": -1.705}], "agreement": {"margin": 0.03, "all methods": {"on_each_member's_sign": {"agree": 2, "disagree": 0}, "on_each_pair's_order": {"agree": 1, "disagree": 0}}, "r²SCAN against r²SCAN+rVV10": {"on_each_member's_sign": {"agree": 2, "disagree": 0}, "on_each_pair's_order": {"agree": 1, "disagree": 0}, "mean_difference": 0.016, "mean_absolute_difference_as_percent_of_the_mean_size": 2.3, "mean_absolute_difference_in_changes_between_members_as_percent_of_their_mean_size": 20.7}, "PBEsol against r²SCAN+rVV10": {"on_each_member's_sign": {"agree": 2, "disagree": 0}, "on_each_pair's_order": {"agree": 1, "disagree": 0}, "mean_difference": 0.211, "mean_absolute_difference_as_percent_of_the_mean_size": 9.8, "mean_absolute_difference_in_changes_between_members_as_percent_of_their_mean_size": 1.7}, "LDA against r²SCAN+rVV10": {"on_each_member's_sign": {"agree": 2, "disagree": 0}, "on_each_pair's_order": {"agree": 1, "disagree": 0}, "mean_difference": 0.009, "mean_absolute_difference_as_percent_of_the_mean_size": 3.7, "mean_absolute_difference_in_changes_between_members_as_percent_of_their_mean_size": 32.8}, "one-shot HSE06 against r²SCAN+rVV10": {"on_each_member's_sign": {"agree": 2, "disagree": 0}, "on_each_pair's_order": {"agree": 1, "disagree": 0}, "mean_difference": 0.11, "mean_absolute_difference_as_percent_of_the_mean_size": 5.1, "mean_absolute_difference_in_changes_between_members_as_percent_of_their_mean_size": 44.4}}}, {"quantity": "the mean surface stress, in N/m", "methods_and_checks": ["Single points, in VASP unless another code is named, on r²SCAN+rVV10 structures that the learned potential PET-MAD searched, at 0 K with static nuclei. One-shot HSE06 is HSE06's energy and levels on r²SCAN+rVV10's orbitals, without self-consistency. It hasn't been checked against measurements. A search with twice the effort, from another seed, found a lower form, by over 0.02 J/m², in 3 of 34 films with an ending or moved ions that keep their phase. The largest gain was 0.09 J/m², or 8% of their mean surface energy. The records give the forms so found, but a film with no such start may have missed as much."], "members": [{"member": "n = 1", "r²SCAN+rVV10": 1.36}, {"member": "n = 3", "r²SCAN+rVV10": 0.37}]}]}